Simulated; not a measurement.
{"formula": "MgPu2Br6", "space_group": "C2/m", "property": "one free layer's structure and bands, and the energy to peel it off the crystal", "method": {"name": "r²SCAN+rVV10, with HSE06 for the gap that is marked so", "program": "dft", "known_error": "Layers with moments or a Hubbard U are all but untested against measurement, and in our tests of r²SCAN+rVV10 on others its exfoliation energies lay within the wide scatter of measurements for three crystals and 35% under the one measurement for a fourth, the gaps of 11 monolayers were on average a fifth narrower than tunnelling spectra give on a substrate (which itself narrows them), and the ionisation energies of three dichalcogenides were within 0.15 eV of the usual values on a substrate, so that with the narrow gaps their affinities came out 0.4 to 0.6 eV too large, while wide-gap BN's ionisation energy was 1.5 eV too small. Those tests were all without HSE06."}, "notes": ["Here k is in the reciprocal vectors of the layer's cell.", "The f electrons may fill other orbitals in each run in HSE06 or with spin–orbit coupling, which isn't checked, so those gaps are less sure.", "The layer's other figures leave out spin–orbit coupling.", "The free layer keeps the order of spins that it has within the crystal, and no other was tried.", "With f moments and little or no gap, the free layer can settle with other f orbitals filled than the crystal has, which isn't checked directly, and which probably made an exfoliation energy about 75% too large in one test.", "The shortest contact between the crystal's layers is Br–Br.", "The layer was relaxed with about 14 Å of vacuum between its images, keeping its symmetry, and wasn't tested for distortions or unstable vibrations. Its cell is converged to about 0.3% by its stress, with any steps made between relaxations in fixed cells.", "The space group and the ground state are the bulk crystal's, as are the sizes of the errors in the later notes, though their warnings about the method hold for the layer too.", "The remaining notes are on the crystal's structure and ground state.", "A partly filled 5f shell has several states in r²SCAN, and a calculation can end in one that is up to 0.1 eV per atom above the lowest, with another gap and another ranking of the magnetic orders. In our tests, r²SCAN put plutonium's dihalides, Pu₂Cl₅ and Pu₂Br₅ 50 to 150 meV per atom below mixtures of the metal and the trihalide. That is doubtful, since a study of the phase diagram of Pu and PuCl₃ found no lower chloride (Los Alamos report LADC-5728).", "r²SCAN puts the filled 5f levels of plutonium too high and the empty ones too low, so the real gap may be much wider than r²SCAN's, as it was by 1.5 to 2 eV in our tests of three dioxides.", "The ground state's two gaps alone don't show whether spin–orbit coupling has inverted the bands.", "r²SCAN+rVV10 can choose the wrong magnetic order, or give one to a crystal that really has none."], "caution": "Some of these results are doubtful; see the notes after them.", "structure": {"free_layer": {"layer_group_in_its_standard_setting": "c2/m11", "cell": {"a": 3.89, "b": 10.646, "gamma": 100.53}, "columns": ["element", "x", "y", "height_Å", "moment_within_its_sphere_μB"], "atoms": [["Mg", 0.0, 0.0, 0.0, 0.0], ["Pu", 0.3225, 0.645, -0.06, 5.27], ["Pu", 0.6775, 0.355, 0.06, 5.27], ["Br", 0.2177, 0.4355, -2.029, -0.02], ["Br", 0.8983, 0.7967, -1.679, -0.01], ["Br", 0.5528, 0.1056, -1.485, -0.01], ["Br", 0.4472, 0.8943, 1.485, -0.01], ["Br", 0.1017, 0.2033, 1.679, -0.01], ["Br", 0.7823, 0.5645, 2.029, -0.02]], "relaxed_in": "r²SCAN+rVV10"}, "bulk_crystal": {"cell": {"a": 15.332, "b": 3.89, "c": 9.582, "beta": 106.21}, "sites": [["Mg", "2a", 0, 0, 0], ["Pu", "4i", 0.3256, 0, 0.642], ["Br", "4i", 0.0207, 0, 0.2908], ["Br", "4i", 0.3147, 0, 0.3308], ["Br", "4i", 0.375, 0, 0.9712]], "relaxed_in": "r²SCAN+rVV10", "starting_structure": "a calculated one from the Alexandria database"}}, "values": {"exfoliation_energy_meV_per_Å2": 11.7, "exfoliation_energy_meV_per_atom": 53, "layer_band_gap_eV": 0.22, "layer_gap_is_direct": true, "layer_valence_top_at": "a point near k = (0.43, −0.21)", "layer_conduction_bottom_at": "a point near k = (0.43, −0.21)", "layer_band_gap_hse06_eV": 1.24, "layer_band_gap_with_spin_orbit_eV": 0.06, "layer_ionisation_energy_eV": 4.42, "layer_electron_affinity_eV": 4.2, "layer_magnetic_order": "ferromagnetic", "layer_net_moment_μB_per_formula_unit": 12.0, "layer_thickness_between_outermost_nuclei_Å": 4.06, "layer_strain_when_freed_percent": 0.0, "layer_spacing_in_the_crystal_Å": 6.74, "shortest_contact_between_layers_Å": 3.81}, "ground_state": {"method": "r²SCAN+rVV10", "program": "dft", "energy_above_hull_meV_per_atom": 55, "magnetic_order": "ferromagnetic", "kind_of_order_is_decided_in_this_method": false}, "notes_on_the_results": {"notes": ["Where the edges lie is less sure than the gap, since other valleys may come close.", "In HSE06, by the DFT code, at the same positions and without spin–orbit coupling, the layer's gap is 1.24 eV. The crystal's gap in HSE06 is 1.22 eV.", "In the DFT code's r²SCAN+rVV10, the layer's gap is 0.06 eV with spin–orbit coupling and 0.22 eV without. The gaps alone don't show whether it has inverted the bands. The run with the coupling was started with the spins along the layer's normal.", "The remaining notes are on the crystal's structure and ground state.", "The ground state's moments on plutonium are the spins alone, without the orbital moments that spin–orbit coupling brings. The real moments on plutonium, and their order, may be quite different, or they may vanish.", "The magnetic order is undecided, since the lowest states are too close to rank with confidence."]}, "run_times": {"this_property": ["r²SCAN+rVV10 single point, 7 runs (9 atoms, 144 k-points, spin-polarised): 63 s to 3.9 min each on 16 vCPUs (Intel Xeon), summing to 12 min.", "r²SCAN+rVV10 single point, 2 runs (9 atoms, 24 k-points, spin-polarised, cell with vacuum): 3.1 to 5.2 min each on 4 vCPUs (Intel Xeon).", "r²SCAN+rVV10 relaxation in a fixed cell, 3 runs (9 atoms, 24 k-points, spin-polarised, cell with vacuum, 4 steps): 91 s to 2.1 min each on 16 vCPUs (Intel Xeon), summing to 5.4 min.", "r²SCAN+rVV10 single point with band energies, 5 runs (9 atoms, spin-polarised): from 33 s (24 k-points, bands at 20 k-points, cell with vacuum) to 86 s (20 k-points, bands at 18 k-points) on 16 vCPUs, summing to 5.5 min.", "HSE06 single point with band energies, 2 runs (9 atoms, 12 k-points, bands at 4 k-points, spin-polarised): 13 to 20 min each on 32 vCPUs (Intel Xeon).", "HSE06 single point with band energies, 2 runs (9 atoms, 36 k-points, bands at 7 k-points, spin-polarised): 8.4 to 13 min each on 16 vCPUs (Intel Xeon).", "PBEsol+U single point, 4 runs (9 atoms, spin-polarised): from 13 s (10 k-points) to 53 s (5 k-points, cell with vacuum) on 4 vCPUs (Intel Xeon), summing to 2.0 min.", "PBEsol+U search for the lowest filling of the orbitals, 2 runs (9 atoms, spin-polarised, light settings): 31 s (10 k-points) and 55 s (5 k-points, cell with vacuum) on 4 vCPUs (Intel Xeon).", "r²SCAN+rVV10+SOC single point with band energies, 2 runs (9 atoms, 20 k-points): 4.9 min (bands at 18 k-points) and 37 min (with a search for the band edges over many further k-points) on 16 vCPUs (Intel Xeon).", "Together these used 41 vCPU-hours."]}}